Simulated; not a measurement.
{"formula": "BaCu2MnCl8", "space_group": "C2/m", "property": "orbital make-up of the electronic states", "method": {"name": "r²SCAN+U+rVV10 (U = 3 eV on Cu and 1.7 eV on Mn), with Löwdin's projections of the states", "program": "our DFT code", "known_error": "In our tests on eleven compounds of Cr to Ni, VASP's U, which acts on other orbitals than our DFT code's, gave the d states 1 to 9 points more of the valence edge, in one made the lowest empty state another band's, and moved the d states' centre up by up to 0.4 eV and the anion's p down by up to 0.6 in the five where those were compared, while another choice of orbitals often changes a share by 10 to 60% of itself."}, "notes": ["Our DFT code projects the states on free atoms' orbitals, made orthogonal by Löwdin's method, and our own script averages over energy, so counts and shares are approximate.", "A shell's centre is the mean energy of the middle 80% of its filled states, over all its element's atoms, and its marks are the means around their 10% and 90% points. Its count includes its share of the bonds, so a formally empty shell has one too.", "Energies are from the valence-band top, and states are counted down to −12 eV, or −17 for Ba 5p and Cl 3p. A shell may have gaps between its marks, so its centre is a mean and needn't be a level. Weight in a distant band can pull a mark far out, and the centre too.", "The U lowers the filled states of the shell that it acts on and raises the empty ones, so these figures depend on its size.", "The shares of the highest filled and the lowest empty state are means over any states that are degenerate with them. Those within 0.3 eV can differ, since a flatter band nearby can outweigh that state.", "The rest of the states lies in shells that aren't named, such as most elements' outer s, or in no orbital, as between the atoms. Most metals' empty p shells aren't projected on, so their neighbours' counts and shares take in part of that weight.", "The empty d shell of Ba is projected on for the shares, and not for the counts.", "The d shell of Ba is wide enough to take in part of the neighbours' states, so its weight in the filled states can be too high.", "These states are calculated without spin–orbit coupling, which would split Ba 5p.", "The remaining notes are on the crystal's structure and ground state.", "In our tests on five chlorides and bromides, the gap in r²SCAN with a U was up to 1.5 eV too narrow.", "r²SCAN+U+rVV10 can choose the wrong magnetic order, or give one to a crystal that really has none.", "Where Cu is beyond divalent, the gap and the moments can be false: r²SCAN with a U gave both to LaCuO₃, whose films are paramagnetic metals (Wang et al., arXiv:2504.07369, 2025)."], "caution": "The crystal's structure or ground state is in some doubt; see the notes after the results.", "values": {"filled_shells": {"Ba 5p": {"electrons_per_atom": 6.0, "centre_eV": -11.59, "lower_mark_eV": -11.8, "upper_mark_eV": -11.5}, "Cu 3d": {"electrons_per_atom": 9.3, "centre_eV": -3.68, "lower_mark_eV": -5.0, "upper_mark_eV": -1.5}, "Mn 3d": {"electrons_per_atom": 5.2, "centre_eV": -2.98, "lower_mark_eV": -4.4, "upper_mark_eV": -0.8}, "Cl 3p": {"electrons_per_atom": 5.6, "centre_eV": -2.31, "lower_mark_eV": -4.4, "upper_mark_eV": -0.9}}, "shares_within_0.3_eV_of_the_valence_band_top_percent": {"Cl 3p": 63, "Mn 3d": 24, "Cu 3d": 11, "the rest": 2}, "shares_within_0.3_eV_of_the_conduction_band_bottom_percent": {"Cu 3d": 57, "Cl 3p": 37, "Mn 3d": 1, "Ba 5d": 1, "the rest": 4}, "shares_of_the_highest_filled_state_percent": {"Cl 3p": 65, "Mn 3d": 28, "Cu 3d": 4, "the rest": 2}, "shares_of_the_lowest_empty_state_percent": {"Cu 3d": 59, "Cl 3p": 33, "Ba 5d": 3, "the rest": 5}, "other_spins_edge_below_the_valence_band_top_eV": 0.38, "other_spins_edge_above_the_conduction_band_bottom_eV": 3.79, "top_and_bottom_have_opposite_spins": false}, "structure": {"cell": {"a": 9.332, "b": 7.193, "c": 9.092, "beta": 92.4}, "sites": [["Ba", "2a", 0, 0, 0], ["Cu", "4i", 0.3643, 0, 0.7214], ["Mn", "2c", 0, 0, 0.5], ["Cl", "4i", 0.2617, 0, 0.5004], ["Cl", "4i", 0.3243, 0, 0.9596], ["Cl", "8j", 0.001, 0.2327, 0.7102]], "relaxed_in": "r²SCAN+U+rVV10 (U = 3 eV on Cu and 1.7 eV on Mn)", "starting_structure": "a calculated one from the Alexandria database"}, "ground_state": {"method": "r²SCAN+U+rVV10", "program": "our DFT code", "energy_above_hull_meV_per_atom": 94, "magnetic_order": "ferrimagnetic", "kind_of_order_is_decided_in_this_method": false}, "notes_on_the_results": {"notes": ["The highest energy at which Ba 5p holds most of the states is −11.46 eV, and the next band begins 5.70 eV above that.", "The remaining notes are on the crystal's structure and ground state.", "The magnetic order is undecided, since the lowest states are too close to rank with confidence.", "The electrons with a U may settle in several states, and this is the lowest that a search found in this cell."]}, "run_times": {"this_property": ["Our DFT code, r²SCAN+U+rVV10 single point with density of states, 2 runs (12 atoms, 100 k-points, 600-point k-mesh for the density of states, spin-polarised): 1.7 to 1.9 min each on 16 vCPUs (Intel Xeon).", "Of these, the runs added for the analysis of the shells (methods run: r²SCAN+U+rVV10) used 28 vCPU-minutes.", "Of these, the runs added for the analysis of the band edges (methods run: r²SCAN+U+rVV10) used 31 vCPU-minutes.", "A calculation may also rest on runs that weren't added for it."]}}